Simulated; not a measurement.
{"material": "AuIn₂ on diamond(110)", "family": "contacts to diamond", "design": {"semiconductor": "diamond", "face": "(110)", "contact": "AuIn2", "termination": null}, "name": "AuIn₂ on diamond(110)", "semiconductor": "diamond", "semiconductor_face": "(110)", "contact": "AuIn2", "contact_structure": "relaxed from COD 9009001", "contact_space_group": "Fm-3m", "spin": "none, so any magnetic order is left out", "terminating_element": null, "segregated_element": null, "method": "Periodic cells of alternating semiconductor and contact, each with two interfaces and its own orientation of the contact, which takes the strain. The learned potential PET-MAD chose each cell's endings and arrangement. Our DFT code then relaxed all but the semiconductor's middle in r²SCAN (PAW, 480 eV). A barrier joins r²SCAN's Fermi level to the bulk's HSE06 band edges through the electrostatic potential in that middle, with spin–orbit coupling in the valence edge. It and the interface energy are means of the cell's two interfaces. The interface energy is against the bulk semiconductor and the strained contact, whose strain energy is the learned potential's, at the chemical potentials given, which are in the middle of any range that is left free, and against the pure element for any added atoms. That with no reservoir has each cell at the potentials that favour it least, of those that the two crystals allow. A relaxation has settled once its forces are under 0.12 eV/Å and the next step promises under 0.03 eV, or once they are under 0.35 eV/Å and two steps have gained under 0.03 eV.", "check_against_measurements": {"summary": "This method failed its comparison with measurements on such contacts. Against published hole barriers of 38 contacts on bare or terminated diamond, it was 0.62 eV off (root mean square), and 0.31 eV too high on average. The difference between two contacts or terminations was 0.66 eV off, which ties with the 0.67 eV of predicting none. Compounds and interface energies are unchecked. That comparison came before terminated faces were made to keep their order, and a rerun of most of those cases was no better. The calculated gap is 5.30 eV, against a measured 5.47 (as quoted by Baumann and Nemanich, Journal of Applied Physics 83, 2072, 1998). So these values are this method's, and aren't known to be a real contact's.", "properties": {}}, "notes": ["with one cell, the barrier is that of the arrangement found, and another search could give a different one", "every interface is clean and at 0 K; the search lets the outer 3 to 4 Å of each crystal mix, which for a reactive metal can take up most or all of the contact, as that may be only 11 Å thick", "the search is short and can miss the lowest arrangement, and the barriers have no image lowering or band bending", "the k-mesh is shifted to leave out the zone's centre, so states at a band's very edge aren't sampled; a negative barrier means that the Fermi level lies in the band, and its size is rough", "VASP supplied the band edges' small steps from the k-mesh to the true extrema, and the spin–orbit shift"], "electron_barrier_eV": 3.93, "hole_barrier_eV": 1.37, "hse06_band_gap_eV": 5.3, "interface_energy_J_per_m2": 4.3, "interface_energy_with_no_reservoir_J_per_m2": 4.58, "values_are": "means over the cells", "cells_without_a_result": 0, "barrier_standard_error_eV": 0.14, "barrier_standard_error_is": "from the 0.14 eV by which such a contact's cells usually scatter", "chemical_potentials_against_the_elements_eV": {"C": 0.0, "Au": -0.47, "In": -0.23}, "cells": [{"contact_face": "(110)", "contact_strains_percent": [-6.2, -6.2], "area_angstrom2": 26.9, "formula": "C72Au4In12", "electron_barrier_eV": 3.93, "hole_barrier_eV": 1.37, "interface_energy_J_per_m2": 4.3, "k_mesh": [6, 4, 1], "largest_force_eV_per_angstrom": 0.263, "relaxation_settled": true, "thickest_mixed_layer_angstrom": 0.0, "contact_atoms": 16, "contact_atoms_over_3.6_angstrom_from_the_semiconductors": 12, "structure_from_the_learned_potential": {"lattice_angstrom": [[2.518, 3.561, 0.0], [-5.035, 3.561, 0.0], [-1.882, -0.257, 29.727]], "species": ["In", "In", "Au", "In", "In", "C", "C", "C", "C", "C", "C", "C", "C", "C", "C", "C", "C", "C", "C", "C", "C", "C", "C", "C", "C", "C", "C", "C", "C", "C", "C", "C", "C", "C", "C", "C", "C", "C", "C", "C", "C", "C", "C", "C", "C", "C", "C", "C", "C", "C", "C", "C", "C", "C", "C", "C", "C", "C", "C", "C", "C", "C", "C", "C", "C", "C", "C", "C", "C", "C", "C", "C", "C", "C", "C", "C", "C", "In", "In", "Au", "In", "In", "In", "In", "Au", "In", "In", "Au"], "cartesian_positions_angstrom": [[-3.07, 3.028, -11.202], [-0.657, 1.489, -11.138], [-3.11, 5.803, -10.827], [-2.363, 4.17, -8.596], [1.218, 3.793, -8.58], [-1.28, 5.393, -6.934], [-2.52, 2.613, -6.916], [0.021, 2.602, -6.915], [-1.249, 1.811, -6.922], [-2.533, 6.186, -6.849], [1.273, 1.821, -6.841], [-1.266, 4.438, -5.696], [-0.002, 3.58, -5.683], [-2.517, 3.559, -5.676], [1.258, 4.448, -5.667], [-3.774, 4.42, -5.668], [-0.004, 0.027, -5.658], [-1.261, 1.782, -4.405], [-2.517, 2.672, -4.404], [-1.258, 5.338, -4.416], [-2.519, 6.233, -4.398], [-0.002, 2.673, -4.407], [1.259, 1.782, -4.394], [-2.518, 3.561, -3.147], [-1.259, 4.451, -3.147], [-2.518, 7.121, -3.147], [-3.777, 4.451, -3.147], [0.0, 3.561, -3.147], [-1.259, 0.89, -3.147], [-1.259, 5.341, -1.888], [-2.518, 2.67, -1.888], [-3.777, 5.341, -1.888], [-2.518, 6.231, -1.888], [-1.259, 1.78, -1.888], [0.0, 2.67, -1.888], [-2.518, 3.561, -0.629], [-1.259, 4.451, -0.629], [-2.518, 7.121, -0.629], [-3.777, 4.451, -0.629], [0.0, 3.561, -0.629], [1.259, 4.451, -0.629], [-1.259, 5.341, 0.629], [-2.518, 2.67, 0.629], [-3.777, 5.341, 0.629], [-2.518, 6.231, 0.629], [-1.259, 1.78, 0.629], [0.0, 2.67, 0.629], [-2.518, 3.561, 1.888], [-1.259, 4.451, 1.888], [-2.518, 7.121, 1.888], [-3.777, 4.451, 1.888], [0.0, 3.561, 1.888], [1.259, 4.451, 1.888], [-1.259, 5.341, 3.147], [-2.518, 2.67, 3.147], [-3.777, 5.341, 3.147], [-2.518, 6.231, 3.147], [-1.259, 1.78, 3.147], [0.0, 2.67, 3.147], [0.003, 3.562, 4.386], [-2.518, 3.557, 4.402], [1.259, 4.444, 4.404], [-1.257, 4.447, 4.401], [-3.773, 4.45, 4.404], [-5.032, 3.56, 4.411], [-1.261, 1.79, 5.66], [-2.515, 2.66, 5.662], [-2.517, 6.23, 5.683], [-1.261, 5.361, 5.673], [-0.001, 2.628, 5.673], [-3.77, 5.34, 5.685], [-0.002, 3.653, 6.759], [1.242, 4.401, 6.894], [-2.504, 3.577, 6.899], [-1.243, 4.387, 6.888], [-3.76, 4.406, 6.926], [0.001, 0.05, 6.934], [-2.227, 2.064, 8.586], [-2.911, 5.722, 8.634], [-1.184, 5.508, 10.961], [-1.03, 2.812, 11.168], [-3.815, 4.644, 11.22], [-0.012, 4.709, 13.572], [-2.383, 6.355, 13.579], [0.058, 1.973, 13.707], [-3.805, 4.686, 16.178], [-1.101, 2.809, 16.203], [-1.192, 5.525, 16.059]]}, "structure_relaxed_in_r2scan": {"lattice_angstrom": [[2.518, 3.561, 0.0], [-5.035, 3.561, 0.0], [-1.883, -0.254, 29.513]], "species": ["In", "In", "Au", "In", "In", "C", "C", "C", "C", "C", "C", "C", "C", "C", "C", "C", "C", "C", "C", "C", "C", "C", "C", "C", "C", "C", "C", "C", "C", "C", "C", "C", "C", "C", "C", "C", "C", "C", "C", "C", "C", "C", "C", "C", "C", "C", "C", "C", "C", "C", "C", "C", "C", "C", "C", "C", "C", "C", "C", "C", "C", "C", "C", "C", "C", "C", "C", "C", "C", "C", "C", "C", "C", "C", "C", "C", "C", "In", "In", "Au", "In", "In", "In", "In", "Au", "In", "In", "Au"], "cartesian_positions_angstrom": [[-3.075, 3.022, -11.11], [-0.69, 1.447, -11.103], [-3.14, 5.794, -10.832], [-2.379, 4.224, -8.549], [1.142, 3.794, -8.546], [-1.269, 5.407, -6.907], [-2.515, 2.625, -6.903], [0.022, 2.61, -6.91], [-1.248, 1.831, -6.903], [-2.525, 6.183, -6.826], [1.27, 1.827, -6.828], [-1.253, 4.44, -5.68], [0.003, 3.572, -5.684], [-2.514, 3.562, -5.668], [1.258, 4.452, -5.672], [-3.772, 4.422, -5.663], [-0.003, 0.029, -5.661], [-1.261, 1.788, -4.401], [-2.514, 2.67, -4.401], [-1.256, 5.346, -4.41], [-2.518, 6.228, -4.4], [0.002, 2.669, -4.416], [1.263, 1.783, -4.405], [-2.518, 3.561, -3.147], [-1.259, 4.451, -3.147], [-2.518, 7.121, -3.147], [-3.777, 4.451, -3.147], [0.0, 3.561, -3.147], [-1.259, 0.89, -3.147], [-1.259, 5.341, -1.888], [-2.518, 2.67, -1.888], [-3.777, 5.341, -1.888], [-2.518, 6.231, -1.888], [-1.259, 1.78, -1.888], [0.0, 2.67, -1.888], [-2.518, 3.561, -0.629], [-1.259, 4.451, -0.629], [-2.518, 7.121, -0.629], [-3.777, 4.451, -0.629], [0.0, 3.561, -0.629], [1.259, 4.451, -0.629], [-1.259, 5.341, 0.629], [-2.518, 2.67, 0.629], [-3.777, 5.341, 0.629], [-2.518, 6.231, 0.629], [-1.259, 1.78, 0.629], [0.0, 2.67, 0.629], [-2.518, 3.561, 1.888], [-1.259, 4.451, 1.888], [-2.518, 7.121, 1.888], [-3.777, 4.451, 1.888], [0.0, 3.561, 1.888], [1.259, 4.451, 1.888], [-1.259, 5.341, 3.147], [-2.518, 2.67, 3.147], [-3.777, 5.341, 3.147], [-2.518, 6.231, 3.147], [-1.259, 1.78, 3.147], [0.0, 2.67, 3.147], [0.0, 3.56, 4.399], [-2.517, 3.566, 4.405], [1.255, 4.446, 4.406], [-1.254, 4.45, 4.411], [-3.776, 4.451, 4.41], [-5.036, 3.562, 4.41], [-1.263, 1.797, 5.66], [-2.521, 2.665, 5.666], [-2.515, 6.232, 5.685], [-1.258, 5.364, 5.676], [0.006, 2.626, 5.684], [-3.77, 5.335, 5.69], [-0.008, 3.648, 6.765], [1.239, 4.405, 6.874], [-2.512, 3.572, 6.894], [-1.244, 4.372, 6.875], [-3.761, 4.402, 6.92], [-0.003, 0.059, 6.925], [-2.336, 2.016, 8.539], [-3.005, 5.787, 8.599], [-1.298, 5.548, 10.901], [-1.148, 2.851, 11.13], [-3.95, 4.68, 11.132], [-0.079, 4.709, 13.47], [-2.459, 6.36, 13.488], [-0.01, 1.976, 13.639], [-3.857, 4.685, 16.075], [-1.169, 2.83, 16.087], [-1.254, 5.538, 15.924]]}}], "notes_on_the_results": {"notes": ["the search could add or remove atoms at the chemical potentials given, as if from a reservoir, and the interface energy includes what that gained; had the two crystals been their only source, with pure elements left over, the same cells would give 4.58 J/m², or less if those elements reacted in turn"]}, "run_times": ["structure search with the learned potential PET-MAD (88 atoms): 774 s on 16 vCPUs (AMD EPYC).", "r²SCAN relaxation in our DFT code (88 atoms): 57 s on 16 vCPUs (AMD EPYC).", "r²SCAN single point in our DFT code (88 atoms): 128 s on 16 vCPUs (AMD EPYC)."]}